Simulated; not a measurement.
{"formula": "CuCrO2", "space_group": "R-3m", "property": "the phonon spectrum, its stability, and the vibrational entropy and zero-point energy", "method": {"name": "harmonic phonons, starting from the crystal as relaxed in r²SCAN+U (U = 1 eV on Cr)", "program": "dft", "settings": {"functional": "r2SCAN+U"}, "run_in": "r²SCAN+U", "as_run": ["Harmonic phonons with r²SCAN+U, by frozen waves at 12 distinct wavevectors, interpolated by phonopy from a superlattice that is at least 10 Å across. With its moments it has less symmetry than is printed, which can split modes. The LO–TO splitting is from Born charges and ε∞ found by perturbation theory with PBEsol+U, on the crystal as relaxed in that."], "by_quantity": ["standard entropy: r²SCAN+U, harmonic, at 298 K", "heat capacity: r²SCAN+U, harmonic, at constant volume, at 298 K", "highest phonon at Γ without LO–TO splitting: r²SCAN+U, harmonic"], "in_general": "Force constants come from frozen waves, after relaxing the crystal again if the functional is another, and the LO–TO splitting from Born charges. Anharmonicity is left out, so a structure that heat keeps stable can have imaginary modes. Soft modes depend strongly on the cell, and therefore on the functional. Nine in ten simple crystals' entropies lie within 6% of measured ones (76 tests; CRC Handbook; Robie and Hemingway, 1995). The DFT code gives the forces and Born charges. Our own scripts find the force constants and frequencies at the calculated wavevectors. phonopy interpolates between them, and the scripts sum over its modes."}, "values": {"has_no_imaginary_phonon_by_r²SCAN+U": true, "lowest_optical_phonon_at_Γ_(negative_if_imaginary)_by_r²SCAN+U_in_cm⁻¹": 144, "highest_phonon_at_Γ_without_the_LO_shift_by_r²SCAN+U_in_cm⁻¹": 703, "lowest_phonon_among_the_waves_that_double_the_cell_(negative_if_imaginary)_by_r²SCAN+U_in_cm⁻¹": 58, "most_imaginary_phonon_(negative_or_0_if_there_is_none)_by_r²SCAN+U_in_cm⁻¹": 0, "top_of_the_phonon_spectrum_by_r²SCAN+U_in_cm⁻¹": 745, "mean_phonon_frequency_by_r²SCAN+U_in_cm⁻¹": 377, "ratio_of_the_lowest_phonon_gap's_upper_edge_to_its_lower_(1_if_there_is_no_gap)_by_r²SCAN+U": 1.01, "zero-point_energy_by_r²SCAN+U_in_meV_per_atom": 70.2, "vibrational_entropy_at_298_K_by_r²SCAN+U_in_J/(K·mol_of_atoms)": 18.8, "harmonic_heat_capacity_at_298_K_by_r²SCAN+U_in_J/(K·mol_of_atoms)": 18.5}, "structure": {"cell": {"a": 2.972, "c": 17.095}, "sites": [["Cu", "3a", 0, 0, 0], ["Cr", "3b", 0, 0, 0.5], ["O", "6c", 0, 0, 0.1074]], "relaxed_in": "r²SCAN+U (U = 1 eV on Cr)", "starting_structure": "a measured one from the Crystallography Open Database"}, "notes_on_the_results": {"notes": ["Harmonic phonons with r²SCAN+U, by frozen waves at 12 distinct wavevectors, interpolated by phonopy from a superlattice that is at least 10 Å across. With its moments it has less symmetry than is printed, which can split modes. The LO–TO splitting is from Born charges and ε∞ found by perturbation theory with PBEsol+U, on the crystal as relaxed in that.", "Stability: no mode is imaginary at the wavevectors that were calculated, and the interpolation finds none between them, though it can miss a weak instability to a uniform strain.", "At Γ the optical modes are at 144, 145, 380, 454, 460, 499, 510, 690 and 703 cm⁻¹. That is without the field of a longitudinal wave, with which the highest is 744 cm⁻¹. The whole spectrum's top is 745 cm⁻¹.", "On the zone's boundary, where a wave doubles the cell, the lowest mode at each point is 58 cm⁻¹ at q = (0, 0, 3/2), 74 cm⁻¹ at q = (0, 1/2, 1) and 85 cm⁻¹ at q = (1/2, 0, 1/2). The softest has 64% of its kinetic energy on Cr and 36% on O, and moves the atoms mostly perpendicular to c. Here q is in the reciprocal axes of the conventional cell.", "Branches, with each element's share of their kinetic energy: 10 from 0 to 609 cm⁻¹ (42% O, 29% Cr, 29% Cu); 2 from 616 to 745 cm⁻¹ (90% O). The gap between them is 7 cm⁻¹ wide, and the frequency of its upper edge is 1.01 times that of its lower edge.", "The mean frequency is 377 cm⁻¹. By element it is 165 for Cu, 319 for Cr and 513 for O. At 298 K the root-mean-square displacement along one axis, averaged over all directions, is 0.100 Å for Cu, 0.059 Å for Cr and 0.068 Å for O.", "The zero-point energy is 70.2 meV per atom, and the vibrational free energy, with it, is 44 meV per atom at 298 K, −40 at 600 K and −206 at 1000 K. At 298 K the entropy is 18.8 and the heat capacity at constant volume 18.5 J/(K·mol of atoms), which is 74% of 3R. These leave out anharmonicity, thermal expansion and the spins' part.", "Dispersion: every mode's frequency in cm⁻¹ along three lines from Γ, in the reciprocal axes of the conventional cell, up to the wave that doubles the primitive cell. A point with * is interpolated. At ζ = 0 the modes have the field of a long wave along that line. The moments make some equivalent directions unlike. Each line is only one of those, and its indices don't say how it lies beside the spins' layers.", "Along (ζ, 0, 0), ζ = 0: 0 (×3), 144, 145, 380, 454, 460, 507, 602, 690, 703; ζ = 3/8*: 89, 103, 160, 226, 299, 372, 456, 470, 493, 574, 655, 670; ζ = 3/4*: 90, 108, 167, 185, 259, 310, 470, 476, 488, 572, 658, 708; ζ = 9/8*: 79, 92, 133, 142, 191, 316, 466, 474, 501, 540, 693, 729; ζ = 3/2: 74, 105, 194, 245, 278, 429, 442, 494, 504, 524, 626, 686.", "Along (ζ, ζ, 0), ζ = 0: 0 (×3), 145, 145, 380, 454, 460, 501, 607, 690, 703; ζ = 1/6*: 91, 99, 119, 214, 285, 328, 458, 469, 493, 595, 664, 669; ζ = 1/4*: 93, 95, 182, 270, 302, 353, 444, 487, 495, 566, 642, 663; ζ = 1/3*: 87, 95, 224, 239, 345, 372, 430, 499, 505, 547, 623, 667; ζ = 1/2: 74, 105, 194, 245, 278, 429, 442, 494, 504, 524, 626, 686.", "Along (0, 0, ζ), ζ = 0: 0 (×3), 144, 145, 380, 454, 460, 499, 510, 703, 744; ζ = 3/8*: 18, 18, 69, 141, 141, 371, 456, 462, 497, 509, 706, 744; ζ = 3/4*: 35, 35, 130, 131, 136, 345, 461, 467, 494, 504, 714, 745; ζ = 9/8*: 50 (×2), 117, 117, 199, 306, 467, 473, 488, 499, 722, 745; ζ = 3/2: 58, 58, 110 (×2), 250, 262, 471, 477, 485, 495, 725, 745."]}, "run_times": {"this_calculation": ["r²SCAN+U single point (8 atoms, 288 k-points, spin-polarised): 40 s on 4 vCPUs (Intel Xeon).", "r²SCAN+U single point, 71 runs (spin-polarised): from 11 s (8 atoms, 288 k-points) to 4.3 min (48 atoms, 48 k-points) on 16 vCPUs, summing to 67 min.", "PBEsol+U single point, 2 runs (8 atoms, spin-polarised): 3 s (100 k-points) and 11 s (420 k-points) on 4 vCPUs (AMD EPYC).", "PBEsol+U relaxation (8 atoms, 100 k-points, spin-polarised, 5 steps): 29 s on 4 vCPUs (Intel Xeon).", "PBEsol+U single point with band energies (8 atoms, 420 k-points, bands at 210 k-points, spin-polarised): 6 s on 16 vCPUs (AMD EPYC).", "PBEsol+U single point with band energies, 2 runs (8 atoms, 420 k-points, spin-polarised): 8 s (bands at 11 k-points) and 9 s (bands at 42 k-points) on 4 vCPUs (AMD EPYC).", "PBEsol+U DFPT permittivity and Born charges with their ground state (8 atoms, 168 k-points, 448-point k-mesh for the field's response in a reduced basis, spin-polarised): 2.1 min on 16 vCPUs (AMD EPYC).", "phonopy, phonon spectrum and thermal properties from given force constants (4 atoms): 2 s on 4 vCPUs (AMD EPYC).", "phonopy, phonon dispersion from given force constants (4 atoms): 1 s on 4 vCPUs (AMD EPYC).", "Together these used 19 vCPU-hours."]}}